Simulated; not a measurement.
{"formula": "BN", "space_group": "R3m", "property": "spin–orbit splittings at the band edges", "method": {"name": "r²SCAN with spin–orbit coupling", "program": "dft", "known_error": "In our tests on 11 semiconductors with no atom heavier than tellurium, r²SCAN's split-off energies were typically 5% under the measured ones (in Carrier and Wei, arXiv:cond-mat/0403409), while its gaps are usually too narrow, and its spin splittings have had only one test against measurement (Sakano et al., arXiv:1205.3005)."}, "notes": ["The bands, and so the gap, were made self-consistent with spin–orbit coupling, with no atom moved.", "Coordinates of k are in the reciprocal axes of the conventional cell.", "The remaining notes are on the crystal's structure and ground state.", "The gap in r²SCAN+rVV10 is typically 20 to 30% too narrow, by our tests."], "structure": {"cell": {"a": 2.5, "c": 9.759}, "sites": [["B", "3a", 0, 0, 0], ["N", "3a", 0, 0, 0.333]], "relaxed_in": "r²SCAN+rVV10", "starting_structure": "a calculated one from the Open Quantum Materials Database"}, "values": {"r²SCAN_gap_without_the_coupling_eV": 4.65, "r²SCAN_gap_with_the_coupling_eV": 4.65, "valence_top_at": "near k = (0.31, 0.31, 0.01)", "conduction_bottom_at": "zone-boundary point k = (0, 0.5, 1)", "valence_spin_splitting_meV": 0, "conduction_spin_splitting_meV": 0, "conduction_spin_splitting_coefficient_α_eV_Å": "under 0.05"}, "measured": ["Measured: optical gap 5.95 eV (3-layer polytype, 8 K, micro-photoluminescence)."], "ground_state": {"method": "r²SCAN+rVV10", "program": "dft", "energy_above_hull_meV_per_atom": 0, "magnetic_order": "none"}, "notes_on_the_results": {"notes": ["Without the coupling, neither edge is a threefold level that lies clear of the other bands, so no split-off energy is given.", "Spins at the valence edge: the band's two branches lie within 1 meV of each other. The edge is a valley away from the k-points at which time reversal makes them meet, so it has no linear coefficient.", "Spins at the conduction edge: the band's two branches lie within 1 meV of each other. Near the zone-boundary point k = (0, 0.5, 1) they have no splitting that is linear in k, or one with a coefficient under 0.05 eV Å.", "The remaining notes are on the crystal's structure and ground state.", "The crystal's relaxation began in space group Cm with 2 atoms in the primitive cell, and ended within 0.03 Å of the higher symmetry of space group R3m."]}, "run_times": {"this_property": ["r²SCAN single point, 2 runs (2 atoms): 5 s (486 k-points) and 8 s (2,304 k-points) on 4 vCPUs (AMD EPYC).", "r²SCAN single point with band energies, 3 runs (2 atoms, 486 k-points): from 5 s (bands at 15 k-points) to 6 s (bands at 60 k-points) on 4 vCPUs (AMD EPYC), summing to 17 s.", "r²SCAN+SOC single point with band energies (2 atoms, 486 k-points, with a search for the band edges over many further k-points): 8 s on 4 vCPUs (AMD EPYC).", "Together these used 2.5 vCPU-minutes."]}}